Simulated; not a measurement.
{"formula": "SiS", "space_group": "Cmc2_1", "property": "dielectric response", "method": {"name": "r²SCAN perturbation theory for the field, and r²SCAN+rVV10 finite displacements for the vibrations, at 0 K", "program": "dft", "known_error": "In our tests against measurements, in r²SCAN, electronic permittivities of main-group and closed-shell compounds were typically 4% too high (65 crystals), and static ones under 20 were 4% off (85, mostly measured at room temperature)."}, "notes": ["In our tests on crystals that have gaps under 1.5 eV and no Pb or Bi, the electronic permittivity was up to 40% off.", "The indices and the reflectance, at normal incidence, hold well below the gap and above the vibrations, and the polarisability is by Clausius and Mossotti's relation. A single permittivity is a mean over directions, and the single index and the reflectance follow from the mean electronic permittivity. The principal indices are listed lowest first, and the birefringence is their spread.", "Tensors have x along a and y in the plane of a and b, and a Born tensor is that of the atom at its site's listed position, with a row for each direction of the field.", "The listed frequencies are harmonic, at Γ and transverse, with each degenerate set given once. Stability away from Γ wasn't calculated.", "The static permittivity is for a cell that keeps its shape, so it leaves out any part from a piezoelectric strain."], "caution": "Some of these results are doubtful; see the notes after them.", "values": {"static_permittivity": 9.46, "electronic_permittivity": 7.1, "ionic_permittivity": 2.36, "refractive_index": 2.66, "principal_refractive_indices": [2.16, 2.597, 3.145], "birefringence": 0.985, "reflectance_below_the_gap": 0.206, "electronic_polarisability_Å3_per_formula_unit": 7.09, "static_permittivity_tensor": [[8.81, 0, 0], [0, 4.85, 0], [0, 0, 14.7]], "electronic_permittivity_tensor": [[6.75, 0, 0], [0, 4.67, 0], [0, 0, 9.89]], "born_charges_e": [{"site": "Si", "mean": 1.25, "tensor": [[2.48, 0, 0], [0, 0.81, -0.07], [0, 0.04, 0.45]]}, {"site": "S", "mean": -1.25, "tensor": [[-2.48, 0, 0], [0, -0.81, -0.01], [0, -0.23, -0.45]]}], "infrared_active_frequencies_cm-1": [53, 119, 253, 470, 521, 539, 596], "permittivity_that_each_adds": [1.6, 0.0, 0.01, 0.69, 0.04, 0.02, 0.0], "other_optical_frequencies_cm-1": [182, 464], "highest_polar_longitudinal_frequency_cm-1": 596}, "structure": {"cell": {"a": 3.315, "b": 13.579, "c": 3.934}, "sites": [["Si", "4a", 0, 0.0483, 0], ["S", "4a", 0, 0.3506, 0.4758]], "relaxed_in": "r²SCAN+rVV10", "starting_structure": "a calculated one from the Alexandria database"}, "ground_state": {"method": "r²SCAN+rVV10", "program": "dft", "energy_above_hull_meV_per_atom": 76, "magnetic_order": "none"}, "notes_on_the_results": {"notes": ["Light that passes straight through the layers has indices of 2.597 and 3.145, which differ by 0.548. The least direct gap is only 0.48 eV in r²SCAN, whose gaps are usually too narrow, so the electronic permittivity and the figures that follow from it may be too large. In our tests r²SCAN's ε∞ was 7% above measurement in GaAs, but 29% in Cu₂O, whose band edge has d states.", "For a field straight across the layers the static permittivity is 4.85. Of the 2.36 that the ions add to the mean permittivity, 1.60 comes from the vibration at 53 cm⁻¹ (kinetic energy 53% Si and 47% S) and 0.69 from that at 470 cm⁻¹ (53% Si and 47% S). The polar vibrations' mean frequency, weighted by what each adds and taken over inverse squares, is 64 cm⁻¹.", "The lowest optical vibration's kinetic energy is 53% Si and 47% S, and the highest one's 75% Si and 25% S.", "The remaining notes are on the crystal's structure and ground state.", "In r²SCAN+rVV10, a gap as narrow as this crystal's is often half the real one, or less."]}, "run_times": {"this_property": ["r²SCAN+rVV10 finite-difference Γ-point phonons with their ground state (4 atoms, 450 k-points): 23 s on 16 vCPUs (AMD EPYC).", "r²SCAN DFPT permittivity and Born charges with their ground state (4 atoms, 450 k-points, further k-points of its own for the field's response): 18 s on 16 vCPUs (AMD EPYC).", "Together these used 11 vCPU-minutes."]}}